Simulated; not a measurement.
{"material": "YIr on InP(001)", "family": "metallic compounds on III–V and II–VI semiconductors", "design": {"semiconductor": "InP", "face": "(001)", "contact": "YIr"}, "name": "YIr on InP(001)", "semiconductor": "InP", "semiconductor_face": "(001)", "contact": "YIr", "contact_structure": "relaxed from COD 1523282", "contact_space_group": "Pm-3m", "spin": "none, so any magnetic order is left out", "terminating_element": null, "segregated_element": null, "method": "Periodic cells of alternating semiconductor and contact, each with two interfaces and its own orientation of the contact, which takes the strain. The learned potential PET-MAD chose each cell's endings and arrangement. Our DFT code then relaxed all but the semiconductor's middle in r²SCAN (PAW, 480 eV). A barrier joins r²SCAN's Fermi level to the bulk's HSE06 band edges through the electrostatic potential in that middle, with spin–orbit coupling in the valence edge. It and the interface energy are means of the cell's two interfaces. The interface energy is against the bulk semiconductor and the strained contact, whose strain energy is the learned potential's, at the chemical potentials given, which are in the middle of any range that is left free, and against the pure element for any added atoms. That with no reservoir has each cell at the potentials that favour it least, of those that the two crystals allow. A relaxation has settled once its forces are under 0.12 eV/Å and the next step promises under 0.03 eV, or once they are under 0.35 eV/Å and two steps have gained under 0.03 eV.", "check_against_measurements": {"summary": "This method failed its comparison with measurements on such contacts. Against 47 published barriers of cleanly laid contacts on III–V crystals, nearly all pure metals and two on an antimony-covered face, it was 0.30 eV off (root mean square), and 0.19 eV too low on average. The difference between two contacts on one crystal was 0.22 eV off, which is worse than the 0.17 eV of predicting none, though the difference between two semiconductors under one metal did beat that. These compounds, the ordered alloys and interface energies are unchecked. So these values are this method's, and aren't known to be a real contact's.", "properties": {}}, "notes": ["every interface is clean and at 0 K; the search lets the outer 3 to 4 Å of each crystal mix, which for a reactive metal can take up most or all of the contact, as that may be only 11 Å thick", "the search is short and can miss the lowest arrangement, and the barriers have no image lowering or band bending", "the k-mesh is shifted to leave out the zone's centre, so states at a band's very edge aren't sampled; a negative barrier means that the Fermi level lies in the band, and its size is rough", "VASP supplied the band edges' small steps from the k-mesh to the true extrema, and the spin–orbit shift"], "caution": "Some of these results are doubtful; see the notes after them.", "electron_barrier_eV": 0.12, "hole_barrier_eV": 1.21, "hse06_band_gap_eV": 1.34, "interface_energy_J_per_m2": -0.43, "interface_energy_with_no_reservoir_J_per_m2": 0.28, "values_are": "means over the cells", "cells_without_a_result": 0, "barrier_standard_error_eV": 0.08, "barrier_standard_error_is": "from these cells' scatter", "chemical_potentials_against_the_elements_eV": {"In": -0.38, "P": -0.38, "Y": -0.88, "Ir": -0.88}, "cells": [{"contact_face": "(110)", "contact_strains_percent": [5.8, -0.2], "area_angstrom2": 104.6, "formula": "In48Ir27P56Y35", "electron_barrier_eV": 0.15, "hole_barrier_eV": 1.18, "interface_energy_J_per_m2": -0.55, "rough_electron_barriers_at_the_semiconductors_upper_and_lower_faces_from_the_field_in_its_middle_eV": [0.1, 0.21], "k_mesh": [4, 2, 1], "largest_force_eV_per_angstrom": 0.1, "relaxation_settled": true, "thickest_mixed_layer_angstrom": 3.3, "contact_atoms": 62, "contact_atoms_over_3.6_angstrom_from_the_semiconductors": 23, "structure_from_the_learned_potential": {"lattice_angstrom": [[4.174, 4.174, 0.0], [-12.523, 12.523, 0.0], [5.219, -5.938, 38.071]], "species": ["Ir", "Y", "P", "Y", "Y", "Y", "Y", "Ir", "Ir", "Y", "Ir", "Ir", "Ir", "P", "P", "Ir", "Ir", "Y", "Y", "Y", "Y", "P", "Y", "Y", "P", "P", "P", "P", "In", "In", "In", "In", "In", "In", "P", "P", "P", "P", "P", "P", "In", "In", "In", "In", "In", "In", "P", "P", "P", "P", "P", "P", "In", "In", "In", "In", "In", "In", "P", "P", "P", "P", "P", "P", "In", "In", "In", "In", "In", "In", "P", "P", "P", "P", "P", "P", "In", "In", "In", "In", "In", "In", "P", "P", "P", "P", "P", "P", "In", "In", "In", "In", "In", "In", "P", "P", "P", "P", "P", "P", "In", "In", "In", "In", "In", "In", "P", "P", "P", "P", "P", "P", "In", "In", "In", "In", "In", "In", "Y", "Y", "Y", "P", "P", "Y", "Y", "Ir", "P", "P", "P", "P", "Ir", "Y", "Y", "Y", "Ir", "Y", "Ir", "Ir", "Y", "Y", "Ir", "Ir", "Ir", "Ir", "Ir", "Ir", "Ir", "Ir", "Y", "Y", "Y", "Y", "Y", "Y", "Ir", "Ir", "Ir", "Ir", "Ir", "Ir", "Y", "Y", "Y", "Y", "Y", "Y"], "cartesian_positions_angstrom": [[-11.662, 11.958, -16.144], [-6.76, 8.314, -15.942], [-8.396, 11.841, -15.952], [-3.078, 7.759, -15.693], [-9.764, 14.237, -15.939], [-6.027, 13.599, -15.858], [-0.559, 2.1, -15.797], [-2.008, 4.818, -15.687], [1.438, 4.257, -15.923], [0.248, 6.769, -15.46], [-4.519, 10.345, -15.541], [-4.774, 5.345, -15.07], [-6.979, 10.654, -14.622], [-2.607, 10.296, -14.269], [-7.851, 15.328, -14.013], [-11.61, 13.397, -13.673], [-3.022, 6.185, -13.28], [2.261, 3.998, -13.284], [-1.232, 4.292, -13.009], [-9.016, 12.242, -13.167], [-4.837, 11.847, -13.016], [-6.501, 14.051, -12.853], [-5.083, 7.954, -12.706], [-1.064, 8.252, -12.525], [0.935, 6.312, -12.526], [-7.249, 9.934, -12.452], [-3.138, 10.034, -11.994], [0.509, 2.233, -11.872], [-2.85, 6.252, -10.585], [-1.758, 2.063, -10.362], [-7.172, 14.634, -10.386], [-6.204, 10.433, -10.189], [-10.042, 14.614, -10.209], [-5.686, 6.232, -9.923], [-2.084, 4.226, -9.035], [-10.469, 12.443, -8.931], [-6.291, 12.618, -8.938], [-2.093, 8.174, -8.888], [2.122, 4.22, -8.84], [-6.288, 8.39, -8.726], [-4.263, 12.564, -7.346], [-8.39, 12.477, -7.412], [0.05, 8.248, -7.436], [-4.119, 8.353, -7.312], [4.194, 4.216, -7.343], [-0.038, 4.23, -7.449], [-8.353, 10.451, -5.887], [-8.35, 14.592, -5.94], [-4.174, 6.198, -5.94], [-4.174, 10.461, -5.904], [0.006, 2.146, -5.928], [0.006, 6.24, -5.895], [-6.262, 6.262, -4.428], [-6.262, 10.436, -4.428], [2.087, 6.262, -4.428], [-2.087, 6.262, -4.428], [-6.262, 14.611, -4.428], [-10.436, 14.611, -4.428], [-6.262, 8.349, -2.952], [-6.262, 12.524, -2.952], [-2.087, 4.174, -2.952], [-2.087, 8.349, -2.952], [-10.436, 12.524, -2.952], [2.087, 4.174, -2.952], [0.0, 8.349, -1.476], [-4.174, 8.349, -1.476], [4.174, 4.174, -1.476], [0.0, 4.174, -1.476], [-4.174, 12.524, -1.476], [-8.349, 12.524, -1.476], [-4.174, 6.262, 0.0], [-4.174, 10.436, 0.0], [0.0, 2.087, 0.0], [0.0, 6.262, 0.0], [-8.349, 10.436, 0.0], [-8.349, 14.611, 0.0], [2.087, 6.262, 1.476], [-2.087, 6.262, 1.476], [-6.262, 14.611, 1.476], [-10.436, 14.611, 1.476], [-2.087, 10.436, 1.476], [-6.262, 10.436, 1.476], [-2.087, 4.174, 2.952], [-2.087, 8.349, 2.952], [-10.436, 12.524, 2.952], [2.087, 4.174, 2.952], [-6.262, 8.349, 2.952], [-6.262, 12.524, 2.952], [4.174, 4.174, 4.428], [0.0, 4.174, 4.428], [-4.174, 12.524, 4.428], [-8.349, 12.524, 4.428], [0.0, 8.349, 4.428], [-4.174, 8.349, 4.428], [-0.02, 2.072, 5.871], [-0.011, 6.278, 5.938], [-8.349, 10.432, 5.888], [-8.392, 14.616, 5.923], [-4.193, 6.265, 5.968], [-4.092, 10.431, 5.926], [-6.266, 14.779, 7.319], [-10.523, 14.604, 7.388], [-2.062, 10.36, 7.522], [-6.232, 10.299, 7.262], [2.114, 6.195, 7.382], [-2.087, 6.284, 7.444], [-6.301, 12.517, 8.534], [-1.995, 4.132, 8.829], [1.993, 4.116, 8.888], [-10.507, 12.573, 8.986], [-2.182, 8.31, 9.14], [-6.058, 8.41, 9.037], [-4.225, 12.279, 9.801], [-8.182, 13.159, 10.054], [0.172, 8.164, 10.373], [-8.548, 16.285, 10.464], [-0.052, 4.731, 10.45], [-4.149, 7.067, 10.585], [-6.365, 9.426, 12.198], [-10.304, 13.758, 12.103], [-2.106, 9.254, 12.217], [-8.348, 11.442, 12.196], [-4.172, 11.31, 12.074], [1.519, 6.381, 12.704], [-6.092, 13.52, 12.742], [-0.223, 0.602, 12.99], [0.075, 3.031, 13.1], [-4.645, 7.59, 13.339], [-8.399, 15.002, 13.457], [-0.953, 7.39, 14.086], [-2.967, 8.256, 14.91], [-1.165, 4.678, 15.136], [-7.655, 11.271, 15.082], [-4.025, 10.998, 14.92], [-5.889, 8.817, 15.008], [2.203, 3.963, 15.21], [0.937, 6.82, 15.342], [-0.024, 2.012, 15.359], [-10.98, 11.984, 15.341], [-4.546, 5.668, 15.332], [-8.894, 13.9, 15.468], [-5.62, 13.394, 15.395], [-9.268, 11.583, 17.636], [-5.827, 10.894, 17.4], [-8.572, 16.38, 17.652], [-2.855, 5.042, 17.529], [0.442, 4.46, 17.577], [-2.374, 10.281, 17.275], [-7.191, 13.651, 17.71], [-7.896, 8.865, 17.507], [-10.669, 14.272, 17.725], [-1.019, 7.267, 17.446], [-1.605, 2.362, 17.727], [-4.421, 8.25, 17.439], [-5.455, 13.297, 20.005], [-6.203, 8.372, 19.795], [-8.863, 13.91, 20.074], [0.695, 6.931, 19.887], [0.219, 2.09, 20.029], [-2.603, 7.764, 19.876], [-7.569, 11.188, 19.935], [-4.113, 10.556, 19.738], [-11.026, 11.82, 20.117], [-1.308, 4.919, 20.021], [2.195, 4.172, 19.979], [-4.754, 5.684, 19.608]]}, "structure_relaxed_in_r2scan": {"lattice_angstrom": [[4.174, 4.174, 0.0], [-12.523, 12.523, 0.0], [5.17, -5.965, 38.115]], "species": ["Ir", "Y", "P", "Y", "Y", "Y", "Y", "Ir", "Ir", "Y", "Ir", "Ir", "Ir", "P", "P", "Ir", "Ir", "Y", "Y", "Y", "Y", "P", "Y", "Y", "P", "P", "P", "P", "In", "In", "In", "In", "In", "In", "P", "P", "P", "P", "P", "P", "In", "In", "In", "In", "In", "In", "P", "P", "P", "P", "P", "P", "In", "In", "In", "In", "In", "In", "P", "P", "P", "P", "P", "P", "In", "In", "In", "In", "In", "In", "P", "P", "P", "P", "P", "P", "In", "In", "In", "In", "In", "In", "P", "P", "P", "P", "P", "P", "In", "In", "In", "In", "In", "In", "P", "P", "P", "P", "P", "P", "In", "In", "In", "In", "In", "In", "P", "P", "P", "P", "P", "P", "In", "In", "In", "In", "In", "In", "Y", "Y", "Y", "P", "P", "Y", "Y", "Ir", "P", "P", "P", "P", "Ir", "Y", "Y", "Y", "Ir", "Y", "Ir", "Ir", "Y", "Y", "Ir", "Ir", "Ir", "Ir", "Ir", "Ir", "Ir", "Ir", "Y", "Y", "Y", "Y", "Y", "Y", "Ir", "Ir", "Ir", "Ir", "Ir", "Ir", "Y", "Y", "Y", "Y", "Y", "Y"], "cartesian_positions_angstrom": [[-11.659, 11.972, -16.12], [-6.684, 8.434, -16.041], [-8.334, 11.852, -15.903], [-3.08, 7.776, -15.735], [-9.732, 14.243, -15.941], [-5.98, 13.638, -15.85], [-0.507, 2.159, -15.796], [-1.899, 4.873, -15.604], [1.504, 4.314, -15.932], [0.312, 6.838, -15.416], [-4.518, 10.563, -15.704], [-4.693, 5.408, -15.246], [-6.909, 10.671, -14.61], [-2.562, 10.307, -14.508], [-7.861, 15.322, -14.0], [-11.664, 13.403, -13.663], [-3.156, 6.227, -13.272], [2.213, 4.091, -13.304], [-1.293, 4.362, -12.898], [-8.943, 12.307, -13.12], [-4.669, 11.872, -13.109], [-6.42, 14.134, -12.844], [-5.144, 7.996, -12.689], [-1.318, 8.394, -12.558], [0.798, 6.431, -12.49], [-7.228, 10.008, -12.417], [-3.596, 10.038, -11.469], [0.472, 2.274, -11.889], [-2.985, 6.282, -10.564], [-1.825, 2.068, -10.386], [-7.164, 14.566, -10.372], [-5.89, 10.367, -10.196], [-10.065, 14.593, -10.231], [-5.827, 6.211, -9.824], [-2.095, 4.243, -9.052], [-10.49, 12.418, -8.935], [-6.286, 12.549, -8.936], [-2.075, 8.102, -8.807], [2.124, 4.215, -8.852], [-6.268, 8.389, -8.643], [-4.267, 12.565, -7.346], [-8.381, 12.438, -7.44], [0.072, 8.208, -7.423], [-4.112, 8.328, -7.273], [4.194, 4.2, -7.345], [-0.041, 4.218, -7.476], [-8.361, 10.445, -5.87], [-8.357, 14.568, -5.941], [-4.17, 6.161, -5.914], [-4.175, 10.458, -5.884], [0.001, 2.141, -5.93], [0.013, 6.206, -5.881], [-6.262, 6.262, -4.428], [-6.262, 10.436, -4.428], [2.087, 6.262, -4.428], [-2.087, 6.262, -4.428], [-6.262, 14.611, -4.428], [-10.436, 14.611, -4.428], [-6.262, 8.349, -2.952], [-6.262, 12.524, -2.952], [-2.087, 4.174, -2.952], [-2.087, 8.349, -2.952], [-10.436, 12.524, -2.952], [2.087, 4.174, -2.952], [0.0, 8.349, -1.476], [-4.174, 8.349, -1.476], [4.174, 4.174, -1.476], [0.0, 4.174, -1.476], [-4.174, 12.524, -1.476], [-8.349, 12.524, -1.476], [-4.174, 6.262, 0.0], [-4.174, 10.436, 0.0], [0.0, 2.087, 0.0], [0.0, 6.262, 0.0], [-8.349, 10.436, 0.0], [-8.349, 14.611, 0.0], [2.087, 6.262, 1.476], [-2.087, 6.262, 1.476], [-6.262, 14.611, 1.476], [-10.436, 14.611, 1.476], [-2.087, 10.436, 1.476], [-6.262, 10.436, 1.476], [-2.087, 4.174, 2.952], [-2.087, 8.349, 2.952], [-10.436, 12.524, 2.952], [2.087, 4.174, 2.952], [-6.262, 8.349, 2.952], [-6.262, 12.524, 2.952], [4.174, 4.174, 4.428], [0.0, 4.174, 4.428], [-4.174, 12.524, 4.428], [-8.349, 12.524, 4.428], [0.0, 8.349, 4.428], [-4.174, 8.349, 4.428], [-0.026, 2.074, 5.856], [-0.02, 6.28, 5.914], [-8.354, 10.43, 5.87], [-8.407, 14.61, 5.897], [-4.211, 6.266, 5.969], [-4.117, 10.436, 5.928], [-6.279, 14.744, 7.295], [-10.529, 14.584, 7.386], [-2.097, 10.356, 7.535], [-6.259, 10.361, 7.282], [2.106, 6.19, 7.362], [-2.091, 6.287, 7.433], [-6.368, 12.553, 8.608], [-1.986, 4.129, 8.783], [1.978, 4.119, 8.839], [-10.54, 12.527, 8.915], [-2.158, 8.298, 9.16], [-6.101, 8.433, 9.003], [-4.252, 12.266, 9.805], [-8.322, 13.166, 10.104], [0.24, 8.189, 10.404], [-8.553, 16.36, 10.424], [-0.061, 4.756, 10.407], [-4.197, 7.063, 10.431], [-6.363, 9.388, 12.189], [-10.209, 13.715, 12.467], [-2.047, 9.225, 12.24], [-8.322, 11.406, 12.209], [-4.159, 11.26, 12.058], [1.444, 6.299, 12.718], [-6.08, 13.486, 12.761], [-0.277, 0.646, 12.927], [0.03, 3.021, 13.149], [-4.613, 7.548, 13.293], [-8.23, 15.116, 13.396], [-0.924, 7.355, 14.132], [-2.964, 8.228, 14.868], [-1.163, 4.668, 15.165], [-7.634, 11.25, 15.085], [-3.988, 10.955, 14.911], [-5.841, 8.782, 14.95], [2.239, 3.989, 15.236], [0.973, 6.816, 15.389], [-0.009, 2.011, 15.366], [-10.963, 11.972, 15.42], [-4.552, 5.661, 15.323], [-8.828, 13.902, 15.365], [-5.598, 13.364, 15.378], [-9.223, 11.579, 17.65], [-5.815, 10.878, 17.416], [-8.527, 16.41, 17.688], [-2.887, 5.106, 17.539], [0.49, 4.48, 17.634], [-2.33, 10.272, 17.34], [-7.152, 13.629, 17.715], [-7.868, 8.848, 17.511], [-10.59, 14.29, 17.71], [-0.99, 7.28, 17.452], [-1.572, 2.396, 17.763], [-4.401, 8.237, 17.44], [-5.437, 13.278, 20.019], [-6.198, 8.405, 19.821], [-8.825, 13.946, 20.114], [0.686, 6.993, 19.898], [0.302, 2.074, 20.013], [-2.632, 7.774, 19.904], [-7.545, 11.19, 19.986], [-4.108, 10.566, 19.77], [-10.944, 11.811, 20.131], [-1.315, 4.985, 20.008], [2.266, 4.172, 20.03], [-4.776, 5.692, 19.682]]}}, {"contact_face": "(110)", "contact_strains_percent": [5.8, -0.2], "area_angstrom2": 104.6, "formula": "In49Ir30P55Y34", "electron_barrier_eV": 0.18, "hole_barrier_eV": 1.16, "interface_energy_J_per_m2": -0.49, "rough_electron_barriers_at_the_semiconductors_upper_and_lower_faces_from_the_field_in_its_middle_eV": [0.31, 0.04], "k_mesh": [4, 2, 1], "largest_force_eV_per_angstrom": 0.07, "relaxation_settled": true, "thickest_mixed_layer_angstrom": 3.4, "contact_atoms": 64, "contact_atoms_over_3.6_angstrom_from_the_semiconductors": 23, "structure_from_the_learned_potential": {"lattice_angstrom": [[8.349, 0.0, 0.0], [0.0, 12.523, 0.0], [4.13, 3.775, 37.954]], "species": ["Ir", "Y", "Y", "Ir", "Ir", "Y", "Y", "Ir", "Y", "Y", "Ir", "Ir", "P", "P", "P", "P", "Y", "Y", "Ir", "Y", "Y", "Ir", "P", "Ir", "P", "Y", "Y", "In", "In", "In", "In", "In", "In", "P", "P", "P", "P", "P", "P", "In", "In", "In", "In", "In", "In", "P", "P", "P", "P", "P", "P", "In", "In", "In", "In", "In", "In", "P", "P", "P", "P", "P", "P", "In", "In", "In", "In", "In", "In", "P", "P", "P", "P", "P", "P", "In", "In", "In", "In", "In", "In", "P", "P", "P", "P", "P", "P", "In", "In", "In", "In", "In", "In", "P", "P", "P", "P", "P", "P", "In", "In", "In", "In", "In", "In", "P", "P", "P", "P", "P", "P", "In", "In", "In", "In", "In", "In", "P", "P", "In", "P", "Ir", "P", "Y", "Y", "Y", "Ir", "Y", "Ir", "P", "P", "P", "Ir", "Ir", "Ir", "Y", "Y", "Y", "Y", "Y", "Ir", "Y", "Ir", "Ir", "Y", "Ir", "Y", "Ir", "Y", "Ir", "Y", "Ir", "Y", "Ir", "Y", "Ir", "Y", "Ir", "Y", "Ir", "Y", "Ir", "Y", "Ir", "Y", "Ir", "Y", "Ir"], "cartesian_positions_angstrom": [[4.173, 12.247, -15.632], [7.007, 0.912, -15.58], [1.395, 11.198, -15.516], [4.194, 5.808, -15.629], [6.836, 3.973, -15.631], [4.094, 2.786, -15.56], [1.276, 4.841, -15.446], [1.437, 1.745, -15.484], [4.181, 9.307, -15.322], [6.87, 6.958, -15.298], [6.899, 10.179, -15.368], [1.08, 8.332, -15.406], [2.727, 7.1, -14.418], [7.658, 11.62, -13.582], [6.244, 3.096, -13.595], [2.216, 3.102, -13.445], [4.928, 12.001, -13.004], [4.414, 5.263, -12.985], [1.057, 6.5, -12.957], [1.528, 0.559, -12.768], [0.068, 9.106, -12.841], [7.126, 1.222, -12.649], [2.681, 10.444, -12.56], [4.257, 2.327, -12.508], [6.954, 6.652, -12.395], [8.26, 4.098, -11.957], [4.205, 8.716, -11.091], [2.319, 6.2, -10.574], [6.691, 10.598, -10.552], [5.978, 1.91, -10.346], [2.9, 2.154, -10.243], [1.296, 10.516, -10.177], [5.679, 6.164, -10.117], [2.19, 8.348, -8.979], [2.07, 4.199, -8.956], [6.367, 4.061, -8.918], [6.155, 8.39, -8.89], [2.06, 0.092, -8.907], [6.277, 12.457, -8.796], [4.152, 12.437, -7.395], [4.203, 4.122, -7.414], [4.172, 8.329, -7.296], [0.008, 12.611, -7.349], [0.044, 4.19, -7.368], [-0.013, 8.363, -7.472], [4.171, 2.04, -5.94], [4.172, 6.203, -5.915], [4.158, 10.413, -5.871], [0.006, 2.138, -5.876], [0.009, 6.302, -5.947], [0.012, 10.443, -5.957], [6.262, 10.436, -4.428], [6.262, 2.087, -4.428], [6.262, 6.262, -4.428], [2.087, 10.436, -4.428], [2.087, 2.087, -4.428], [2.087, 6.262, -4.428], [6.262, 0.0, -2.952], [6.262, 4.174, -2.952], [6.262, 8.349, -2.952], [2.087, 0.0, -2.952], [2.087, 4.174, -2.952], [2.087, 8.349, -2.952], [0.0, 8.349, -1.476], [0.0, 12.524, -1.476], [0.0, 4.174, -1.476], [4.174, 8.349, -1.476], [4.174, 12.524, -1.476], [4.174, 4.174, -1.476], [0.0, 10.436, 0.0], [0.0, 2.087, 0.0], [0.0, 6.262, 0.0], [4.174, 10.436, 0.0], [4.174, 2.087, 0.0], [4.174, 6.262, 0.0], [2.087, 6.262, 1.476], [2.087, 10.436, 1.476], [2.087, 2.087, 1.476], [6.262, 6.262, 1.476], [6.262, 10.436, 1.476], [6.262, 2.087, 1.476], [2.087, 8.349, 2.952], [2.087, 0.0, 2.952], [2.087, 4.174, 2.952], [6.262, 8.349, 2.952], [6.262, 0.0, 2.952], [6.262, 4.174, 2.952], [4.174, 4.174, 4.428], [4.174, 8.349, 4.428], [4.174, 12.524, 4.428], [0.0, 4.174, 4.428], [0.0, 8.349, 4.428], [0.0, 0.0, 4.428], [4.188, 6.264, 5.964], [4.221, 10.429, 5.872], [4.108, 2.092, 5.852], [0.01, 6.252, 5.937], [-0.004, 10.448, 5.926], [0.004, 2.08, 5.918], [6.19, 2.111, 7.277], [6.294, 6.217, 7.448], [6.25, 10.459, 7.416], [2.098, 2.084, 7.416], [2.079, 6.188, 7.438], [2.142, 10.482, 7.307], [5.98, 0.072, 8.789], [2.164, 8.406, 8.776], [6.232, 4.096, 8.87], [2.124, 12.472, 8.911], [6.417, 8.364, 8.936], [2.121, 4.129, 9.007], [8.205, 0.367, 9.952], [8.31, 3.348, 10.192], [4.24, 8.336, 10.248], [0.194, 8.837, 10.358], [4.261, 3.675, 10.49], [4.069, 0.413, 10.636], [4.556, 6.173, 11.875], [7.597, 11.021, 11.887], [5.019, 10.633, 12.242], [1.412, 7.865, 12.534], [3.718, 2.129, 12.744], [7.897, 4.263, 12.624], [1.919, 10.752, 12.728], [7.464, 1.403, 12.788], [2.21, 5.002, 12.924], [5.608, 4.329, 12.921], [7.124, 7.013, 12.816], [3.739, 8.135, 12.896], [1.815, 0.898, 13.289], [5.362, 2.55, 14.316], [5.45, 8.787, 14.376], [3.772, 10.136, 15.071], [3.737, 3.782, 15.253], [1.318, 11.905, 15.3], [7.084, 10.936, 15.123], [3.986, 0.346, 15.252], [1.355, 8.537, 15.317], [1.226, 2.539, 15.419], [4.138, 6.51, 15.366], [6.878, 1.274, 15.466], [7.021, 4.635, 15.438], [1.362, 5.59, 15.587], [7.016, 7.555, 15.521], [8.296, 6.648, 17.883], [2.754, 7.694, 17.676], [8.296, 0.33, 17.841], [2.695, 1.455, 17.673], [5.475, 8.845, 17.626], [8.239, 9.847, 17.609], [2.695, 4.556, 17.839], [5.523, 5.599, 17.709], [5.443, 2.445, 17.682], [8.236, 3.419, 17.794], [2.682, 10.838, 17.686], [5.509, 11.834, 17.623], [6.878, 4.513, 20.058], [1.333, 5.604, 20.12], [6.813, 10.863, 20.174], [1.283, 11.876, 20.273], [4.16, 6.702, 20.02], [6.852, 7.85, 20.067], [1.35, 2.437, 20.13], [4.174, 3.512, 20.121], [4.026, 0.356, 20.06], [6.858, 1.368, 20.155], [1.333, 8.792, 19.958], [4.055, 9.769, 20.141]]}, "structure_relaxed_in_r2scan": {"lattice_angstrom": [[8.349, 0.0, 0.0], [0.0, 12.523, 0.0], [4.103, 3.78, 37.987]], "species": ["Ir", "Y", "Y", "Ir", "Ir", "Y", "Y", "Ir", "Y", "Y", "Ir", "Ir", "P", "P", "P", "P", "Y", "Y", "Ir", "Y", "Y", "Ir", "P", "Ir", "P", "Y", "Y", "In", "In", "In", "In", "In", "In", "P", "P", "P", "P", "P", "P", "In", "In", "In", "In", "In", "In", "P", "P", "P", "P", "P", "P", "In", "In", "In", "In", "In", "In", "P", "P", "P", "P", "P", "P", "In", "In", "In", "In", "In", "In", "P", "P", "P", "P", "P", "P", "In", "In", "In", "In", "In", "In", "P", "P", "P", "P", "P", "P", "In", "In", "In", "In", "In", "In", "P", "P", "P", "P", "P", "P", "In", "In", "In", "In", "In", "In", "P", "P", "P", "P", "P", "P", "In", "In", "In", "In", "In", "In", "P", "P", "In", "P", "Ir", "P", "Y", "Y", "Y", "Ir", "Y", "Ir", "P", "P", "P", "Ir", "Ir", "Ir", "Y", "Y", "Y", "Y", "Y", "Ir", "Y", "Ir", "Ir", "Y", "Ir", "Y", "Ir", "Y", "Ir", "Y", "Ir", "Y", "Ir", "Y", "Ir", "Y", "Ir", "Y", "Ir", "Y", "Ir", "Y", "Ir", "Y", "Ir", "Y", "Ir"], "cartesian_positions_angstrom": [[4.24, 12.199, -15.706], [7.042, 0.912, -15.622], [1.445, 11.214, -15.496], [4.28, 5.778, -15.643], [6.9, 3.947, -15.599], [4.128, 2.763, -15.622], [1.37, 4.866, -15.508], [1.466, 1.677, -15.572], [4.238, 9.29, -15.384], [6.942, 6.931, -15.332], [6.917, 10.209, -15.386], [1.151, 8.34, -15.408], [2.815, 7.105, -14.465], [7.624, 11.623, -13.619], [6.17, 2.958, -13.626], [2.182, 2.969, -13.614], [4.856, 12.066, -13.065], [4.486, 5.222, -13.016], [1.119, 6.552, -13.008], [1.453, 0.521, -12.674], [0.064, 9.123, -12.876], [7.115, 1.148, -12.582], [2.659, 10.431, -12.529], [4.179, 2.338, -12.505], [7.009, 6.638, -12.439], [8.288, 4.061, -12.302], [4.25, 8.745, -11.083], [2.337, 6.165, -10.616], [6.704, 10.687, -10.557], [6.039, 1.993, -10.352], [2.886, 2.159, -10.216], [1.316, 10.523, -10.176], [5.749, 6.184, -10.162], [2.157, 8.332, -9.01], [2.111, 4.215, -8.916], [6.291, 4.097, -8.868], [6.156, 8.401, -8.889], [2.047, 0.083, -8.882], [6.259, 12.513, -8.784], [4.145, 12.447, -7.394], [4.187, 4.156, -7.362], [4.153, 8.354, -7.326], [-0.006, 12.61, -7.348], [0.037, 4.192, -7.397], [-0.023, 8.351, -7.474], [4.168, 2.046, -5.919], [4.168, 6.247, -5.897], [4.158, 10.421, -5.867], [0.004, 2.146, -5.875], [0.006, 6.292, -5.94], [0.01, 10.438, -5.949], [6.262, 10.436, -4.428], [6.262, 2.087, -4.428], [6.262, 6.262, -4.428], [2.087, 10.436, -4.428], [2.087, 2.087, -4.428], [2.087, 6.262, -4.428], [6.262, 0.0, -2.952], [6.262, 4.174, -2.952], [6.262, 8.349, -2.952], [2.087, 0.0, -2.952], [2.087, 4.174, -2.952], [2.087, 8.349, -2.952], [0.0, 8.349, -1.476], [0.0, 12.524, -1.476], [0.0, 4.174, -1.476], [4.174, 8.349, -1.476], [4.174, 12.524, -1.476], [4.174, 4.174, -1.476], [0.0, 10.436, 0.0], [0.0, 2.087, 0.0], [0.0, 6.262, 0.0], [4.174, 10.436, 0.0], [4.174, 2.087, 0.0], [4.174, 6.262, 0.0], [2.087, 6.262, 1.476], [2.087, 10.436, 1.476], [2.087, 2.087, 1.476], [6.262, 6.262, 1.476], [6.262, 10.436, 1.476], [6.262, 2.087, 1.476], [2.087, 8.349, 2.952], [2.087, 0.0, 2.952], [2.087, 4.174, 2.952], [6.262, 8.349, 2.952], [6.262, 0.0, 2.952], [6.262, 4.174, 2.952], [4.174, 4.174, 4.428], [4.174, 8.349, 4.428], [4.174, 12.524, 4.428], [0.0, 4.174, 4.428], [0.0, 8.349, 4.428], [0.0, 0.0, 4.428], [4.175, 6.264, 5.954], [4.216, 10.432, 5.864], [4.08, 2.092, 5.847], [-0.003, 6.251, 5.926], [-0.002, 10.452, 5.923], [-0.011, 2.083, 5.92], [6.16, 2.09, 7.276], [6.28, 6.213, 7.448], [6.249, 10.458, 7.413], [2.082, 2.089, 7.437], [2.065, 6.2, 7.441], [2.147, 10.514, 7.318], [5.919, 0.054, 8.781], [2.14, 8.428, 8.761], [6.171, 4.083, 8.858], [2.101, 12.497, 8.94], [6.396, 8.352, 8.925], [2.09, 4.14, 9.009], [8.142, 0.381, 9.935], [8.261, 3.37, 10.17], [4.211, 8.369, 10.245], [0.166, 8.852, 10.348], [4.209, 3.711, 10.528], [4.037, 0.469, 10.703], [4.511, 6.17, 11.857], [7.57, 11.077, 11.878], [5.023, 10.627, 12.236], [1.391, 7.915, 12.512], [3.653, 2.2, 12.812], [7.837, 4.27, 12.572], [1.9, 10.741, 12.708], [7.519, 1.439, 12.793], [2.127, 5.077, 12.996], [5.531, 4.382, 12.964], [7.093, 7.018, 12.768], [3.736, 8.138, 12.891], [1.823, 0.864, 13.306], [5.394, 2.536, 14.321], [5.485, 8.77, 14.358], [3.824, 10.138, 15.033], [3.802, 3.764, 15.306], [1.362, 11.908, 15.288], [7.118, 10.908, 15.096], [4.051, 0.327, 15.265], [1.393, 8.535, 15.291], [1.288, 2.512, 15.447], [4.189, 6.498, 15.345], [6.907, 1.25, 15.459], [7.08, 4.619, 15.386], [1.417, 5.588, 15.616], [7.036, 7.521, 15.496], [8.334, 6.632, 17.858], [2.788, 7.703, 17.68], [8.326, 0.308, 17.833], [2.736, 1.432, 17.696], [5.519, 8.833, 17.609], [8.279, 9.819, 17.619], [2.75, 4.55, 17.851], [5.564, 5.579, 17.701], [5.48, 2.435, 17.664], [8.28, 3.44, 17.781], [2.724, 10.821, 17.67], [5.561, 11.812, 17.635], [6.883, 4.496, 20.032], [1.343, 5.604, 20.109], [6.864, 10.843, 20.176], [1.332, 11.85, 20.25], [4.187, 6.703, 20.022], [6.89, 7.808, 20.057], [1.38, 2.426, 20.102], [4.189, 3.479, 20.128], [4.074, 0.352, 20.088], [6.872, 1.384, 20.163], [1.383, 8.764, 19.974], [4.109, 9.758, 20.124]]}}, {"contact_face": "(100)", "contact_strains_percent": [-3.4, -3.4], "area_angstrom2": 87.1, "formula": "In40Ir32P45Y43", "electron_barrier_eV": -0.11, "hole_barrier_eV": 1.44, "interface_energy_J_per_m2": -0.38, "rough_electron_barriers_at_the_semiconductors_upper_and_lower_faces_from_the_field_in_its_middle_eV": [-0.27, 0.06], "k_mesh": [4, 4, 1], "largest_force_eV_per_angstrom": 0.114, "relaxation_settled": true, "thickest_mixed_layer_angstrom": 2.0, "contact_atoms": 75, "contact_atoms_over_3.6_angstrom_from_the_semiconductors": 52, "structure_from_the_learned_potential": {"lattice_angstrom": [[4.174, 8.349, 0.0], [-8.349, 4.174, 0.0], [1.538, 2.356, 42.558]], "species": ["Ir", "Ir", "Ir", "Ir", "Ir", "Ir", "Ir", "Ir", "Y", "Y", "Y", "Y", "Y", "Y", "Y", "Y", "P", "P", "P", "P", "P", "Y", "In", "In", "In", "In", "In", "P", "P", "P", "P", "P", "In", "In", "In", "In", "In", "P", "P", "P", "P", "P", "In", "In", "In", "In", "In", "P", "P", "P", "P", "P", "In", "In", "In", "In", "In", "P", "P", "P", "P", "P", "In", "In", "In", "In", "In", "P", "P", "P", "P", "P", "In", "In", "In", "In", "In", "P", "P", "P", "P", "P", "In", "In", "In", "In", "In", "P", "P", "P", "P", "P", "In", "In", "In", "In", "In", "Y", "Y", "P", "P", "P", "P", "P", "Y", "Y", "Y", "Y", "Y", "Y", "Y", "Y", "Ir", "Ir", "Ir", "Ir", "Ir", "Ir", "Ir", "Ir", "Y", "Y", "Y", "Y", "Y", "Y", "Y", "Y", "Ir", "Ir", "Ir", "Ir", "Ir", "Ir", "Ir", "Ir", "Y", "Y", "Y", "Y", "Y", "Y", "Y", "Y", "Ir", "Ir", "Ir", "Ir", "Ir", "Ir", "Ir", "Ir", "Y", "Y", "Y", "Y", "Y", "Y", "Y", "Y"], "cartesian_positions_angstrom": [[-6.878, 5.509, -15.78], [-4.844, 9.697, -15.701], [0.351, 4.526, -15.715], [2.38, 8.629, -15.701], [-2.89, 3.483, -15.692], [-0.772, 7.638, -15.663], [-3.856, 6.576, -15.638], [-1.75, 10.76, -15.57], [-0.694, 2.387, -14.257], [1.361, 6.555, -14.035], [-3.831, 11.878, -13.949], [0.308, 9.67, -13.938], [-5.907, 7.624, -13.926], [-1.766, 5.554, -13.901], [-2.85, 8.706, -13.834], [-4.882, 4.496, -13.799], [-2.512, 3.227, -12.442], [-4.921, 9.946, -12.361], [-7.405, 5.77, -12.22], [-3.87, 6.559, -12.082], [-0.112, 6.418, -11.648], [-0.269, 3.746, -10.896], [-1.867, 10.364, -10.818], [-5.728, 6.128, -10.33], [2.128, 6.336, -10.294], [-3.228, 2.067, -10.196], [-2.2, 6.477, -10.157], [2.001, 4.104, -8.939], [-6.158, 4.024, -8.988], [-2.102, 4.196, -8.845], [2.144, 8.432, -8.912], [-2.142, 8.58, -8.843], [0.01, 8.345, -7.424], [-4.219, 4.136, -7.329], [-4.209, 8.386, -7.376], [0.085, 0.013, -7.488], [-0.034, 4.15, -7.29], [-4.159, 2.053, -5.895], [-4.183, 6.272, -5.932], [-4.19, 10.478, -5.934], [0.011, 2.037, -5.912], [0.0, 6.277, -5.92], [2.087, 6.262, -4.428], [-2.087, 2.087, -4.428], [-2.087, 6.262, -4.428], [-2.087, 10.436, -4.428], [-6.262, 6.262, -4.428], [2.087, 8.349, -2.952], [-2.087, 4.174, -2.952], [-2.087, 8.349, -2.952], [-6.262, 4.174, -2.952], [2.087, 4.174, -2.952], [-4.174, 8.349, -1.476], [0.0, 0.0, -1.476], [0.0, 4.174, -1.476], [0.0, 8.349, -1.476], [-4.174, 4.174, -1.476], [-4.174, 10.436, 0.0], [0.0, 2.087, 0.0], [0.0, 6.262, 0.0], [-4.174, 2.087, 0.0], [-4.174, 6.262, 0.0], [-2.087, 6.262, 1.476], [-2.087, 10.436, 1.476], [-6.262, 6.262, 1.476], [2.087, 6.262, 1.476], [-2.087, 2.087, 1.476], [-2.087, 8.349, 2.952], [-6.262, 4.174, 2.952], [2.087, 4.174, 2.952], [2.087, 8.349, 2.952], [-2.087, 4.174, 2.952], [0.0, 4.174, 4.428], [0.0, 8.349, 4.428], [-4.174, 4.174, 4.428], [-4.174, 8.349, 4.428], [0.0, 0.0, 4.428], [0.042, 6.258, 5.925], [-4.184, 2.098, 5.947], [-4.216, 6.233, 5.928], [-4.205, 10.436, 5.9], [0.032, 2.104, 5.928], [-6.268, 6.206, 7.475], [2.105, 6.275, 7.434], [-2.066, 2.073, 7.345], [-2.084, 6.218, 7.276], [-2.141, 10.489, 7.367], [-6.017, 8.334, 8.885], [-2.14, 8.272, 8.809], [-6.554, 4.142, 8.958], [2.107, 8.393, 8.948], [-2.021, 4.231, 9.008], [-4.544, 3.504, 10.311], [-4.051, 9.326, 10.308], [0.397, 4.412, 10.401], [-0.119, 8.718, 10.354], [-4.272, 12.017, 10.886], [-1.792, 2.079, 10.831], [-2.438, 6.426, 10.997], [0.17, 6.483, 11.787], [-4.312, 4.957, 12.482], [-2.748, 8.685, 12.544], [0.045, 2.959, 12.547], [0.832, 9.835, 12.946], [-1.294, 11.059, 14.179], [3.008, 8.912, 14.231], [-0.368, 7.842, 14.266], [-6.468, 5.858, 14.279], [-2.28, 3.738, 14.269], [0.804, 4.88, 14.352], [-4.372, 9.96, 14.391], [-3.436, 6.812, 14.493], [0.824, 9.984, 15.918], [-3.313, 12.08, 15.962], [-5.493, 7.916, 16.018], [1.86, 6.913, 16.004], [-0.219, 2.668, 16.025], [-1.283, 5.79, 16.058], [-2.314, 8.977, 16.082], [-4.438, 4.705, 16.089], [-4.397, 10.0, 17.895], [-3.366, 6.848, 17.927], [-0.218, 7.919, 17.858], [0.813, 4.775, 17.887], [-6.497, 5.805, 17.876], [-1.251, 11.018, 17.855], [-2.321, 3.69, 17.857], [2.901, 8.954, 17.834], [-3.356, 12.075, 19.633], [-2.307, 8.944, 19.66], [0.823, 9.978, 19.664], [1.862, 6.868, 19.64], [-5.448, 7.901, 19.642], [-4.401, 4.755, 19.664], [-1.269, 5.808, 19.629], [-0.231, 2.675, 19.656], [-4.396, 9.988, 21.45], [-3.353, 6.851, 21.455], [-0.222, 7.9, 21.45], [0.818, 4.768, 21.437], [-6.487, 5.807, 21.45], [-1.264, 11.025, 21.455], [-2.313, 3.716, 21.451], [2.905, 8.941, 21.447], [-3.348, 12.073, 23.229], [-2.302, 8.942, 23.245], [0.814, 9.986, 23.279], [1.862, 6.856, 23.251], [-5.438, 7.894, 23.226], [-4.397, 4.759, 23.253], [-1.267, 5.806, 23.216], [-0.227, 2.676, 23.259], [-4.372, 9.982, 25.026], [-3.34, 6.843, 25.042], [-0.24, 7.896, 25.043], [0.818, 4.766, 24.958], [-6.469, 5.799, 25.029], [-1.271, 11.033, 25.069], [-2.324, 3.731, 25.041], [2.909, 8.935, 25.011]]}, "structure_relaxed_in_r2scan": {"lattice_angstrom": [[4.174, 8.349, 0.0], [-8.349, 4.174, 0.0], [1.55, 2.341, 42.661]], "species": ["Ir", "Ir", "Ir", "Ir", "Ir", "Ir", "Ir", "Ir", "Y", "Y", "Y", "Y", "Y", "Y", "Y", "Y", "P", "P", "P", "P", "P", "Y", "In", "In", "In", "In", "In", "P", "P", "P", "P", "P", "In", "In", "In", "In", "In", "P", "P", "P", "P", "P", "In", "In", "In", "In", "In", "P", "P", "P", "P", "P", "In", "In", "In", "In", "In", "P", "P", "P", "P", "P", "In", "In", "In", "In", "In", "P", "P", "P", "P", "P", "In", "In", "In", "In", "In", "P", "P", "P", "P", "P", "In", "In", "In", "In", "In", "P", "P", "P", "P", "P", "In", "In", "In", "In", "In", "Y", "Y", "P", "P", "P", "P", "P", "Y", "Y", "Y", "Y", "Y", "Y", "Y", "Y", "Ir", "Ir", "Ir", "Ir", "Ir", "Ir", "Ir", "Ir", "Y", "Y", "Y", "Y", "Y", "Y", "Y", "Y", "Ir", "Ir", "Ir", "Ir", "Ir", "Ir", "Ir", "Ir", "Y", "Y", "Y", "Y", "Y", "Y", "Y", "Y", "Ir", "Ir", "Ir", "Ir", "Ir", "Ir", "Ir", "Ir", "Y", "Y", "Y", "Y", "Y", "Y", "Y", "Y"], "cartesian_positions_angstrom": [[-6.899, 5.527, -15.796], [-4.865, 9.706, -15.755], [0.329, 4.529, -15.759], [2.373, 8.646, -15.747], [-2.899, 3.516, -15.769], [-0.784, 7.655, -15.691], [-3.872, 6.591, -15.698], [-1.774, 10.786, -15.645], [-0.726, 2.405, -14.254], [1.339, 6.561, -14.049], [-3.846, 11.875, -13.934], [0.298, 9.732, -13.984], [-5.92, 7.628, -13.926], [-1.795, 5.547, -13.883], [-2.894, 8.719, -13.865], [-4.865, 4.523, -13.82], [-2.514, 3.185, -12.35], [-4.966, 9.934, -12.361], [-7.408, 5.77, -12.226], [-3.878, 6.554, -12.062], [-0.101, 6.387, -11.648], [-0.258, 3.743, -10.86], [-1.807, 10.361, -10.849], [-5.749, 6.108, -10.323], [2.13, 6.318, -10.286], [-3.198, 2.098, -10.109], [-2.173, 6.463, -10.163], [2.01, 4.085, -8.908], [-6.16, 4.005, -8.969], [-2.084, 4.215, -8.786], [2.137, 8.419, -8.886], [-2.139, 8.575, -8.841], [0.001, 8.334, -7.433], [-4.229, 4.143, -7.326], [-4.2, 8.379, -7.382], [0.085, 0.009, -7.485], [-0.011, 4.147, -7.275], [-4.162, 2.047, -5.885], [-4.185, 6.275, -5.907], [-4.183, 10.473, -5.914], [0.009, 2.032, -5.889], [0.005, 6.277, -5.894], [2.087, 6.262, -4.428], [-2.087, 2.087, -4.428], [-2.087, 6.262, -4.428], [-2.087, 10.436, -4.428], [-6.262, 6.262, -4.428], [2.087, 8.349, -2.952], [-2.087, 4.174, -2.952], [-2.087, 8.349, -2.952], [-6.262, 4.174, -2.952], [2.087, 4.174, -2.952], [-4.174, 8.349, -1.476], [0.0, 0.0, -1.476], [0.0, 4.174, -1.476], [0.0, 8.349, -1.476], [-4.174, 4.174, -1.476], [-4.174, 10.436, 0.0], [0.0, 2.087, 0.0], [0.0, 6.262, 0.0], [-4.174, 2.087, 0.0], [-4.174, 6.262, 0.0], [-2.087, 6.262, 1.476], [-2.087, 10.436, 1.476], [-6.262, 6.262, 1.476], [2.087, 6.262, 1.476], [-2.087, 2.087, 1.476], [-2.087, 8.349, 2.952], [-6.262, 4.174, 2.952], [2.087, 4.174, 2.952], [2.087, 8.349, 2.952], [-2.087, 4.174, 2.952], [0.0, 4.174, 4.428], [0.0, 8.349, 4.428], [-4.174, 4.174, 4.428], [-4.174, 8.349, 4.428], [0.0, 0.0, 4.428], [0.044, 6.261, 5.897], [-4.189, 2.102, 5.932], [-4.212, 6.242, 5.912], [-4.204, 10.438, 5.89], [0.025, 2.102, 5.905], [-6.274, 6.207, 7.463], [2.097, 6.283, 7.432], [-2.067, 2.091, 7.352], [-2.074, 6.251, 7.283], [-2.14, 10.507, 7.382], [-6.035, 8.339, 8.856], [-2.109, 8.309, 8.801], [-6.563, 4.16, 8.946], [2.108, 8.389, 8.933], [-1.994, 4.262, 8.963], [-4.489, 3.53, 10.233], [-4.069, 9.283, 10.284], [0.389, 4.383, 10.407], [-0.106, 8.718, 10.411], [-4.258, 11.987, 10.883], [-1.79, 2.079, 10.76], [-2.421, 6.407, 10.958], [0.173, 6.439, 11.802], [-4.313, 4.966, 12.419], [-2.752, 8.686, 12.471], [0.011, 2.912, 12.531], [0.82, 9.77, 12.801], [-1.252, 11.042, 14.177], [2.977, 8.907, 14.231], [-0.356, 7.85, 14.26], [-6.468, 5.841, 14.238], [-2.295, 3.708, 14.229], [0.79, 4.862, 14.297], [-4.336, 9.938, 14.368], [-3.426, 6.803, 14.45], [0.818, 9.998, 15.962], [-3.318, 12.078, 15.971], [-5.492, 7.906, 16.01], [1.865, 6.887, 15.999], [-0.222, 2.664, 16.01], [-1.285, 5.773, 16.05], [-2.302, 8.968, 16.076], [-4.426, 4.707, 16.069], [-4.394, 9.996, 17.875], [-3.362, 6.84, 17.91], [-0.22, 7.916, 17.863], [0.807, 4.769, 17.864], [-6.498, 5.798, 17.857], [-1.25, 11.022, 17.866], [-2.324, 3.685, 17.863], [2.895, 8.949, 17.838], [-3.358, 12.073, 19.652], [-2.311, 8.939, 19.665], [0.821, 9.972, 19.702], [1.86, 6.862, 19.65], [-5.454, 7.897, 19.65], [-4.403, 4.756, 19.674], [-1.27, 5.804, 19.654], [-0.229, 2.672, 19.659], [-4.398, 9.986, 21.462], [-3.357, 6.848, 21.472], [-0.23, 7.895, 21.477], [0.814, 4.765, 21.449], [-6.489, 5.803, 21.465], [-1.271, 11.025, 21.484], [-2.316, 3.717, 21.481], [2.908, 8.938, 21.471], [-3.354, 12.074, 23.274], [-2.312, 8.94, 23.276], [0.812, 9.982, 23.296], [1.862, 6.853, 23.273], [-5.448, 7.895, 23.256], [-4.404, 4.764, 23.283], [-1.266, 5.803, 23.267], [-0.226, 2.673, 23.281], [-4.382, 9.98, 25.075], [-3.354, 6.848, 25.084], [-0.237, 7.904, 25.1], [0.816, 4.767, 25.011], [-6.477, 5.802, 25.087], [-1.273, 11.03, 25.118], [-2.33, 3.724, 25.091], [2.905, 8.932, 25.065]]}}, {"contact_face": "(111)", "contact_strains_percent": [3.7, -0.2], "area_angstrom2": 104.6, "formula": "In48Ir29P54Y35", "electron_barrier_eV": 0.27, "hole_barrier_eV": 1.07, "interface_energy_J_per_m2": -0.3, "rough_electron_barriers_at_the_semiconductors_upper_and_lower_faces_from_the_field_in_its_middle_eV": [0.41, 0.13], "k_mesh": [4, 2, 1], "largest_force_eV_per_angstrom": 0.049, "relaxation_settled": true, "thickest_mixed_layer_angstrom": 2.3, "contact_atoms": 64, "contact_atoms_over_3.6_angstrom_from_the_semiconductors": 33, "structure_from_the_learned_potential": {"lattice_angstrom": [[-8.349, 0.0, 0.0], [-4.174, -12.523, 0.0], [0.038, -4.598, 37.644]], "species": ["Ir", "Ir", "Ir", "Ir", "Ir", "Y", "Y", "Y", "Y", "Y", "Ir", "Ir", "P", "Ir", "In", "Y", "Y", "Y", "Y", "P", "P", "P", "P", "P", "Y", "In", "In", "In", "In", "In", "P", "P", "P", "P", "P", "P", "In", "In", "In", "In", "In", "In", "P", "P", "P", "P", "P", "P", "In", "In", "In", "In", "In", "In", "P", "P", "P", "P", "P", "P", "In", "In", "In", "In", "In", "In", "P", "P", "P", "P", "P", "P", "In", "In", "In", "In", "In", "In", "P", "P", "P", "P", "P", "P", "In", "In", "In", "In", "In", "In", "P", "P", "P", "P", "P", "P", "In", "In", "In", "In", "In", "In", "P", "P", "P", "P", "P", "P", "In", "In", "In", "In", "In", "In", "P", "P", "P", "P", "Ir", "Ir", "P", "P", "Y", "Y", "Y", "Y", "Y", "Ir", "Ir", "Ir", "Ir", "Y", "Y", "Y", "Y", "Y", "Ir", "Ir", "Ir", "Ir", "Ir", "Y", "Y", "Y", "Y", "Y", "Ir", "Ir", "Ir", "Ir", "Ir", "Y", "Y", "Y", "Y", "Y", "Ir", "Ir", "Ir", "Ir", "Ir", "Y", "Y", "Y", "Y", "Y"], "cartesian_positions_angstrom": [[-6.168, -3.775, -15.602], [-2.055, -1.117, -15.585], [-10.409, -6.312, -15.466], [-10.386, -11.462, -15.588], [-6.257, -8.75, -15.562], [-7.642, -6.232, -14.881], [-3.428, -8.996, -14.677], [-7.629, -11.145, -14.714], [-7.722, -1.5, -14.642], [-3.185, -3.639, -14.477], [-4.729, -1.338, -13.835], [-4.71, -11.395, -13.867], [-3.918, -6.315, -13.694], [-8.934, -4.254, -13.278], [-9.135, -8.448, -13.285], [-6.058, -4.194, -12.778], [-5.953, -8.276, -12.718], [-10.342, -11.953, -12.673], [-2.106, -0.568, -12.531], [-8.02, -6.263, -12.064], [-8.388, -2.432, -11.9], [-4.152, -10.218, -11.9], [-4.167, -2.442, -11.809], [-8.071, -10.461, -11.787], [-2.344, -5.91, -11.4], [-5.715, -6.235, -10.256], [-6.287, -2.176, -10.197], [-10.329, -10.099, -10.211], [-6.08, -10.428, -10.095], [-2.029, -2.424, -10.096], [-10.422, -12.454, -8.985], [-10.458, -7.948, -9.026], [-2.037, -0.122, -8.886], [-2.177, -4.526, -8.856], [-6.252, -8.296, -8.771], [-6.32, -4.239, -8.73], [-8.448, -8.292, -7.435], [-8.463, -4.239, -7.351], [-4.084, -8.319, -7.392], [-4.194, -4.182, -7.312], [-4.176, 0.01, -7.417], [0.058, -0.009, -7.38], [-8.354, -6.289, -5.873], [-8.35, -2.106, -5.933], [-4.173, -6.275, -5.873], [-4.172, -2.057, -5.919], [-8.36, -10.411, -5.967], [-4.155, -10.431, -5.939], [-6.262, -10.436, -4.428], [-6.262, -6.262, -4.428], [-10.436, -10.436, -4.428], [-2.087, -6.262, -4.428], [-2.087, -2.087, -4.428], [-6.262, -2.087, -4.428], [-6.262, -8.349, -2.952], [-6.262, -4.174, -2.952], [-10.436, -8.349, -2.952], [-2.087, -4.174, -2.952], [-6.262, -12.524, -2.952], [-10.436, -12.524, -2.952], [0.0, 0.0, -1.476], [-4.174, -8.349, -1.476], [-4.174, 0.0, -1.476], [-8.349, -8.349, -1.476], [-8.349, -4.174, -1.476], [-4.174, -4.174, -1.476], [-4.174, -10.436, 0.0], [-4.174, -6.262, 0.0], [-8.349, -10.436, 0.0], [-8.349, -6.262, 0.0], [-8.349, -2.087, 0.0], [-4.174, -2.087, 0.0], [-6.262, -2.087, 1.476], [-10.436, -10.436, 1.476], [-2.087, -2.087, 1.476], [-6.262, -10.436, 1.476], [-6.262, -6.262, 1.476], [-2.087, -6.262, 1.476], [-10.436, -12.524, 2.952], [-10.436, -8.349, 2.952], [-6.262, -12.524, 2.952], [-6.262, -8.349, 2.952], [-6.262, -4.174, 2.952], [-2.087, -4.174, 2.952], [-4.174, -4.174, 4.428], [-4.174, 0.0, 4.428], [-8.349, -4.174, 4.428], [0.0, 0.0, 4.428], [-4.174, -8.349, 4.428], [-8.349, -8.349, 4.428], [-4.17, -2.083, 5.908], [-8.349, -10.436, 5.917], [-8.343, -2.092, 5.909], [-4.181, -10.433, 5.901], [-4.181, -6.267, 5.901], [-8.348, -6.264, 5.918], [-2.101, -6.281, 7.371], [-2.082, -2.098, 7.381], [-6.256, -6.24, 7.395], [-6.256, -2.073, 7.384], [-10.45, -10.417, 7.372], [-6.257, -10.458, 7.393], [-6.247, -8.351, 8.84], [-2.108, -4.218, 8.841], [-10.458, -12.479, 8.846], [-2.056, -0.017, 8.874], [-6.227, -4.158, 8.876], [-10.452, -8.35, 8.906], [-8.379, -3.999, 10.287], [-4.205, -0.162, 10.295], [-8.343, -8.35, 10.322], [-4.184, -8.35, 10.381], [-4.124, -3.996, 10.402], [-8.305, -0.171, 10.404], [-8.092, -10.428, 11.896], [-8.078, -6.273, 11.889], [-4.444, -6.36, 12.027], [-4.444, -10.344, 12.029], [-8.547, -2.227, 12.258], [-4.378, -1.941, 12.26], [-2.342, -2.914, 12.576], [-6.515, -1.266, 12.596], [-6.297, -4.168, 12.869], [-2.123, -0.02, 12.885], [-6.384, -8.362, 12.966], [-2.061, -5.672, 13.144], [-10.418, -11.031, 13.167], [-7.768, -10.644, 14.324], [-7.776, -6.066, 14.316], [-3.627, -3.6, 14.402], [-7.799, -0.583, 14.421], [-9.012, -3.209, 15.108], [-4.843, -0.978, 15.121], [-4.877, -10.659, 15.223], [-4.87, -6.061, 15.186], [-9.107, -8.356, 15.275], [-2.036, -0.668, 16.092], [-10.478, -10.862, 16.147], [-6.337, -8.353, 16.146], [-2.118, -5.846, 16.117], [-6.206, -3.518, 16.068], [-7.657, -5.837, 17.179], [-3.434, -3.357, 17.152], [-7.61, -0.815, 17.181], [-7.673, -10.886, 17.183], [-3.477, -8.364, 17.223], [-8.998, -3.323, 18.038], [-4.83, -0.856, 18.095], [-4.856, -10.814, 18.174], [-9.064, -8.365, 18.135], [-4.845, -5.891, 18.075], [-6.238, -8.37, 19.108], [-2.062, -5.863, 19.08], [-6.21, -3.369, 19.037], [-2.029, -0.818, 19.071], [-10.437, -10.858, 19.148], [-7.633, -5.9, 20.084], [-3.452, -3.332, 20.044], [-7.602, -0.843, 20.125], [-7.616, -10.86, 20.025], [-3.416, -8.341, 20.16], [-4.769, -10.842, 21.162], [-9.013, -8.372, 21.047], [-4.803, -5.871, 20.98], [-8.975, -3.397, 20.928], [-4.832, -0.875, 20.991]]}, "structure_relaxed_in_r2scan": {"lattice_angstrom": [[-8.349, 0.0, 0.0], [-4.174, -12.523, 0.0], [0.036, -4.607, 37.619]], "species": ["Ir", "Ir", "Ir", "Ir", "Ir", "Y", "Y", "Y", "Y", "Y", "Ir", "Ir", "P", "Ir", "In", "Y", "Y", "Y", "Y", "P", "P", "P", "P", "P", "Y", "In", "In", "In", "In", "In", "P", "P", "P", "P", "P", "P", "In", "In", "In", "In", "In", "In", "P", "P", "P", "P", "P", "P", "In", "In", "In", "In", "In", "In", "P", "P", "P", "P", "P", "P", "In", "In", "In", "In", "In", "In", "P", "P", "P", "P", "P", "P", "In", "In", "In", "In", "In", "In", "P", "P", "P", "P", "P", "P", "In", "In", "In", "In", "In", "In", "P", "P", "P", "P", "P", "P", "In", "In", "In", "In", "In", "In", "P", "P", "P", "P", "P", "P", "In", "In", "In", "In", "In", "In", "P", "P", "P", "P", "Ir", "Ir", "P", "P", "Y", "Y", "Y", "Y", "Y", "Ir", "Ir", "Ir", "Ir", "Y", "Y", "Y", "Y", "Y", "Ir", "Ir", "Ir", "Ir", "Ir", "Y", "Y", "Y", "Y", "Y", "Ir", "Ir", "Ir", "Ir", "Ir", "Y", "Y", "Y", "Y", "Y", "Ir", "Ir", "Ir", "Ir", "Ir", "Y", "Y", "Y", "Y", "Y"], "cartesian_positions_angstrom": [[-6.172, -3.752, -15.593], [-2.033, -1.101, -15.58], [-10.363, -6.261, -15.437], [-10.378, -11.43, -15.581], [-6.234, -8.732, -15.568], [-7.625, -6.248, -14.853], [-3.43, -8.944, -14.631], [-7.613, -11.119, -14.685], [-7.71, -1.468, -14.603], [-3.21, -3.592, -14.468], [-4.714, -1.249, -13.823], [-4.712, -11.379, -13.856], [-3.894, -6.268, -13.677], [-8.975, -4.277, -13.296], [-9.17, -8.436, -13.175], [-6.029, -4.23, -12.797], [-5.969, -8.264, -12.705], [-10.326, -11.888, -12.682], [-2.108, -0.489, -12.457], [-7.95, -6.252, -12.056], [-8.419, -2.452, -11.912], [-4.145, -10.197, -11.887], [-4.189, -2.426, -11.829], [-8.064, -10.432, -11.756], [-2.309, -5.947, -11.416], [-5.672, -6.226, -10.244], [-6.326, -2.178, -10.248], [-10.328, -10.116, -10.173], [-6.054, -10.409, -10.089], [-2.043, -2.466, -10.128], [-10.434, -12.469, -8.978], [-10.45, -7.95, -9.009], [-2.046, -0.133, -8.908], [-2.168, -4.556, -8.857], [-6.242, -8.283, -8.759], [-6.302, -4.224, -8.743], [-8.434, -8.297, -7.434], [-8.441, -4.248, -7.372], [-4.081, -8.323, -7.391], [-4.184, -4.177, -7.324], [-4.177, 0.001, -7.434], [0.04, -0.027, -7.392], [-8.354, -6.288, -5.867], [-8.354, -2.117, -5.925], [-4.173, -6.271, -5.868], [-4.171, -2.06, -5.912], [-8.361, -10.422, -5.959], [-4.159, -10.44, -5.935], [-6.262, -10.436, -4.428], [-6.262, -6.262, -4.428], [-10.436, -10.436, -4.428], [-2.087, -6.262, -4.428], [-2.087, -2.087, -4.428], [-6.262, -2.087, -4.428], [-6.262, -8.349, -2.952], [-6.262, -4.174, -2.952], [-10.436, -8.349, -2.952], [-2.087, -4.174, -2.952], [-6.262, -12.524, -2.952], [-10.436, -12.524, -2.952], [0.0, 0.0, -1.476], [-4.174, -8.349, -1.476], [-4.174, 0.0, -1.476], [-8.349, -8.349, -1.476], [-8.349, -4.174, -1.476], [-4.174, -4.174, -1.476], [-4.174, -10.436, 0.0], [-4.174, -6.262, 0.0], [-8.349, -10.436, 0.0], [-8.349, -6.262, 0.0], [-8.349, -2.087, 0.0], [-4.174, -2.087, 0.0], [-6.262, -2.087, 1.476], [-10.436, -10.436, 1.476], [-2.087, -2.087, 1.476], [-6.262, -10.436, 1.476], [-6.262, -6.262, 1.476], [-2.087, -6.262, 1.476], [-10.436, -12.524, 2.952], [-10.436, -8.349, 2.952], [-6.262, -12.524, 2.952], [-6.262, -8.349, 2.952], [-6.262, -4.174, 2.952], [-2.087, -4.174, 2.952], [-4.174, -4.174, 4.428], [-4.174, 0.0, 4.428], [-8.349, -4.174, 4.428], [0.0, 0.0, 4.428], [-4.174, -8.349, 4.428], [-8.349, -8.349, 4.428], [-4.178, -2.085, 5.905], [-8.353, -10.436, 5.914], [-8.349, -2.09, 5.905], [-4.188, -10.432, 5.895], [-4.188, -6.266, 5.895], [-8.35, -6.262, 5.914], [-2.108, -6.275, 7.37], [-2.09, -2.092, 7.388], [-6.258, -6.251, 7.402], [-6.264, -2.082, 7.393], [-10.459, -10.43, 7.372], [-6.26, -10.449, 7.399], [-6.243, -8.351, 8.852], [-2.128, -4.209, 8.846], [-10.483, -12.491, 8.856], [-2.083, -0.008, 8.874], [-6.252, -4.169, 8.878], [-10.444, -8.352, 8.886], [-8.4, -4.019, 10.312], [-4.224, -0.156, 10.313], [-8.354, -8.355, 10.326], [-4.156, -8.357, 10.378], [-4.148, -3.882, 10.392], [-8.336, -0.297, 10.398], [-8.091, -10.382, 11.914], [-8.076, -6.326, 11.911], [-4.353, -6.36, 12.01], [-4.366, -10.358, 12.007], [-8.649, -2.304, 12.31], [-4.48, -1.878, 12.306], [-2.449, -2.692, 12.702], [-6.62, -1.494, 12.718], [-6.259, -4.346, 12.778], [-2.092, 0.152, 12.803], [-6.333, -8.368, 12.942], [-2.01, -5.491, 13.096], [-10.375, -11.222, 13.098], [-7.775, -10.623, 14.33], [-7.734, -6.128, 14.323], [-3.675, -3.591, 14.416], [-7.853, -0.598, 14.432], [-8.963, -3.224, 15.135], [-4.79, -0.946, 15.146], [-4.854, -10.662, 15.224], [-4.832, -6.06, 15.182], [-9.132, -8.358, 15.225], [-2.022, -0.674, 16.16], [-10.463, -10.863, 16.137], [-6.329, -8.35, 16.129], [-2.097, -5.841, 16.105], [-6.196, -3.496, 16.145], [-7.646, -5.84, 17.171], [-3.419, -3.349, 17.164], [-7.598, -0.808, 17.196], [-7.668, -10.869, 17.178], [-3.46, -8.362, 17.225], [-8.988, -3.322, 18.054], [-4.822, -0.846, 18.118], [-4.85, -10.813, 18.185], [-9.048, -8.356, 18.137], [-4.835, -5.892, 18.08], [-6.232, -8.363, 19.095], [-2.043, -5.852, 19.075], [-6.202, -3.37, 19.046], [-2.029, -0.808, 19.074], [-10.421, -10.848, 19.16], [-7.605, -5.893, 20.081], [-3.426, -3.324, 20.054], [-7.603, -0.833, 20.124], [-7.607, -10.848, 20.021], [-3.406, -8.333, 20.15], [-4.773, -10.827, 21.166], [-8.994, -8.362, 21.068], [-4.792, -5.864, 20.972], [-8.965, -3.377, 20.926], [-4.843, -0.867, 20.997]]}}], "notes_on_the_results": {"notes": ["in cells 1, 2, 3 and 4 the two interfaces together are rich in the semiconductor's anions, as the search could choose among a face's endings and add atoms; a real contact with fewer to draw on could have another barrier", "at electron barriers under 0.09 eV the Fermi level is inside r²SCAN's own conduction band, whose electrons may hold the barrier up", "in all of its cells the two crystals have mixed, so the interface isn't abrupt: the barrier there is that of the mixed layer found, and not of the contact's own crystal and face, and the interface energy includes the heat of that reaction, as far as this thin cell and short search let it go", "the search could add or remove atoms at the chemical potentials given, as if from a reservoir, and the interface energy includes what that gained; had the two crystals been their only source, with pure elements left over, the same cells would give 0.28 J/m², or less if those elements reacted in turn"]}, "run_times": ["structure search with the learned potential PET-MAD, 4 runs (160 to 168 atoms): 923 to 1,010 s each on 16 vCPUs (AMD EPYC).", "r²SCAN relaxation in our DFT code, 4 runs (160 to 168 atoms): 415 to 960 s each on 16 vCPUs (Intel Xeon).", "r²SCAN single point in our DFT code (166 atoms): 1,412 s on 16 vCPUs (Intel Xeon).", "r²SCAN single point in our DFT code, 2 runs (166 to 168 atoms): 199 to 319 s each on 16 vCPUs (AMD EPYC).", "r²SCAN single point in our DFT code (160 atoms): 191 s on 60 vCPUs (AMD EPYC)."]}